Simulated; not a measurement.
{"material": "amorphous Ge₁₃S₆₄Se₂₃", "family": "infrared chalcogenide glasses", "design": {"base": "S", "second": "Ge", "second_percent": 13, "third": "Se", "third_percent": 23, "fourth": null, "fourth_percent": 0}, "nominal_atomic_percent": {"Ge": 13.0, "S": 64.0, "Se": 23.0}, "method": "One cell of this glass, which learned potentials quenched from the melt and DFT then relaxed. One cell's values scatter about the glass's. The melts were cooled under a load, which was chosen to bring six trial glasses near their measured densities. So fast a quench leaves more disorder than a real glass has, and the composition may really crystallise or unmix. VASP then calculated the cells in r²SCAN+rVV10 at one k-point, without spin. A cell counts as relaxed if no force is over 0.15 eV/Å. A learned potential proposes how the ions follow a strain or a field, and directions in which it slides are pinned. That can leave one cell's modulus a fifth too high. The moduli are Voigt's averages, an upper bound. Neighbours are counted within 0.4 Å of the sum of their covalent radii but not across four-membered rings, and their means are over the atoms. The mean bond length averages each kind of bond's median. The formation energy is from the elements' crystals and molecules, whose runs had their own cutoff and k-meshes, with no correction. The electrons' responses are plain r²SCAN's. The spectrum is of independent electrons on a finer mesh, with the empty bands raised by HSE06's shift. Tauc's line is fitted where α is 100,000 to 400,000 per cm. The index is at 1550 nm, from that spectrum alone. The index leaves out the defects' absorption, below the Tauc gap or under 0.25 eV in r²SCAN. A nearly gapless cell's index can be a fifth from the others'.", "check_against_measurements": {"summary": "Against measurements on chalcogenide films and glasses, this method's mean error, and its root-mean-square error in a change, were: density 3% low and 4% (32 cases, and 1 with no value); Young's modulus 14% low and 20% (32 cases); index 7% high and 11% (18 cases); dielectric constant κ 4% high and 24% (8 cases, and 2 with no value); Tauc gap 22% low and 29% (27 cases). Over amorphous materials of all sorts, they were 1% high and 2% for 50 bond lengths, and 1% high and 13% for 53 coordination numbers. Between like materials the Tauc gap did no better than predicting no change. There were too few cases to judge dielectric constant κ. No formation energy or thermal conductivity was compared.", "properties": {"density": {"bar": "met", "least_change_taken_as_resolved": "10%"}, "Young's modulus": {"bar": "missed, with an error in a change of 20%, against a bar of 13% and 44% for predicting no change", "least_change_taken_as_resolved": "22%"}, "refractive index": {"bar": "missed, with an error in a change of 11%, against a bar of 3.5% and 22% for predicting no change", "least_change_taken_as_resolved": "13%"}, "mean bond length": {"bar": "missed, with an error in a change of 2.7% among films, against a bar of 2% and 22% for predicting no change", "least_change_taken_as_resolved": "4%"}, "mean coordination number": {"bar": "missed, with an error in a change of 13% (15% among films), against a bar of 10% and 69% for predicting no change", "least_change_taken_as_resolved": "17%"}}, "failed": {"Tauc gap, between like materials": "an error in a change of 29%, against a bar of 9% and 24% for predicting no change"}}, "atoms_in_the_cell": {"Ge": 13, "S": 64, "Se": 23}, "density_g_per_cm3": 2.781, "youngs_modulus_gpa": 10.487, "mean_coordination": 2.26, "mean_bond_length_angstrom": 2.201, "formation_energy_ev_per_atom": -0.037, "bulk_modulus_gpa": 8.043, "shear_modulus_gpa": 4.088, "failures": [], "structure_from_the_learned_potential": {"cubic_cell_side_angstrom": 14.116, "positions_angstrom": {"Ge": [[10.865, 4.023, 12.434], [13.96, 3.387, 7.649], [9.214, 9.353, 7.369], [13.236, 8.364, 10.877], [2.976, 11.121, 3.798], [1.12, 11.173, 9.638], [11.828, 5.677, 9.379], [6.61, 6.702, 12.168], [3.839, 12.791, 11.555], [0.968, 13.938, 7.25], [12.851, 4.049, 1.349], [8.533, 7.076, 5.689], [9.739, 8.02, 10.671]], "S": [[0.145, 7.922, 2.496], [0.033, 1.35, 8.628], [8.818, 6.372, 2.304], [4.559, 10.69, 5.341], [13.922, 7.544, 4.455], [8.548, 10.941, 1.385], [1.179, 4.91, 8.601], [0.185, 14.108, 5.13], [7.918, 8.484, 11.898], [0.441, 11.782, 7.616], [4.668, 0.53, 10.634], [4.125, 5.211, 0.081], [3.758, 5.265, 3.852], [4.712, 0.033, 4.48], [12.919, 7.542, 8.815], [8.009, 7.721, 3.607], [9.877, 13.653, 0.07], [13.605, 0.089, 13.013], [7.758, 4.804, 12.613], [5.422, 10.493, 13.461], [10.906, 12.143, 5.986], [7.261, 8.301, 7.081], [6.451, 3.608, 9.718], [2.416, 8.892, 11.449], [10.524, 7.896, 6.297], [11.49, 2.801, 0.081], [5.02, 3.427, 13.846], [3.461, 9.751, 2.065], [1.284, 6.401, 1.69], [11.132, 13.637, 7.32], [2.206, 1.764, 12.157], [12.644, 10.499, 0.324], [14.09, 13.581, 0.885], [6.059, 2.479, 8.063], [4.896, 4.652, 5.37], [5.115, 6.396, 10.506], [10.066, 11.544, 2.526], [9.878, 9.878, 9.419], [7.942, 13.762, 10.871], [5.284, 9.036, 2.781], [6.323, 5.603, 9.062], [1.884, 13.042, 10.541], [0.155, 1.944, 12.76], [11.94, 12.726, 9.05], [3.221, 13.943, 7.426], [0.961, 10.708, 4.606], [11.423, 8.075, 12.151], [1.041, 7.39, 11.65], [3.806, 1.111, 5.941], [13.044, 1.584, 5.21], [10.898, 13.412, 10.628], [8.75, 12.08, 13.65], [2.476, 9.395, 9.448], [9.529, 5.649, 13.24], [11.832, 4.159, 7.757], [1.945, 2.891, 1.444], [5.437, 12.348, 0.171], [3.534, 12.97, 13.786], [8.984, 0.608, 1.616], [11.868, 4.917, 3.159], [9.635, 6.092, 9.574], [0.076, 2.46, 2.212], [2.662, 3.592, 11.463], [5.979, 10.641, 3.845]], "Se": [[8.845, 11.323, 6.109], [0.262, 3.34, 5.331], [7.907, 1.345, 7.633], [8.412, 4.746, 6.109], [14.086, 5.638, 0.086], [2.881, 3.684, 9.229], [0.498, 11.489, 0.596], [11.751, 10.095, 2.297], [13.42, 10.683, 11.047], [6.92, 4.073, 4.466], [8.306, 2.62, 1.011], [12.841, 4.701, 11.299], [5.369, 10.955, 11.275], [1.388, 8.724, 5.492], [9.526, 2.649, 11.049], [7.399, 13.452, 8.827], [3.246, 3.065, 3.152], [6.364, 0.961, 11.891], [11.381, 1.481, 10.254], [11.004, 6.761, 2.279], [5.969, 2.55, 1.55], [5.464, 6.998, 0.121], [3.186, 13.393, 3.058]]}}, "structure_relaxed_by_dft": {"cubic_cell_side_angstrom": 14.216, "positions_angstrom": {"Ge": [[10.917, 4.057, 12.573], [14.045, 3.385, 7.762], [9.329, 9.346, 7.436], [13.324, 8.391, 10.983], [2.904, 11.213, 3.772], [1.145, 11.234, 9.698], [11.912, 5.69, 9.496], [6.692, 6.749, 12.143], [3.874, 12.895, 11.631], [0.976, 14.03, 7.321], [12.996, 4.093, 1.388], [8.616, 7.066, 5.75], [9.845, 8.076, 10.736]], "S": [[0.147, 8.052, 2.444], [0.101, 1.352, 8.729], [8.829, 6.239, 2.415], [4.444, 10.799, 5.359], [13.874, 7.748, 4.378], [8.649, 11.015, 1.364], [1.125, 4.929, 8.746], [0.184, 0.039, 5.206], [7.989, 8.556, 11.905], [0.447, 11.853, 7.676], [4.752, 0.491, 10.646], [4.285, 5.261, 0.105], [3.762, 5.406, 3.944], [4.564, 0.038, 4.383], [12.999, 7.565, 8.922], [8.092, 7.69, 3.643], [9.917, 13.779, 0.085], [13.75, 0.221, 13.078], [7.792, 4.806, 12.402], [5.312, 10.564, 13.603], [11.026, 12.131, 6.11], [7.364, 8.297, 7.172], [6.277, 3.568, 9.731], [2.403, 8.949, 11.525], [10.624, 7.868, 6.353], [11.592, 2.866, 0.133], [5.088, 3.432, 14.001], [3.425, 9.78, 2.097], [1.282, 6.48, 1.724], [11.26, 13.653, 7.416], [2.285, 1.832, 12.202], [12.841, 10.632, 0.173], [14.214, 13.752, 0.821], [6.15, 2.453, 8.044], [4.868, 4.737, 5.452], [5.17, 6.442, 10.495], [10.228, 11.513, 2.465], [10.053, 9.918, 9.458], [8.07, 13.897, 11.035], [5.134, 8.914, 2.931], [6.361, 5.595, 9.088], [1.913, 13.125, 10.571], [0.275, 2.056, 12.903], [12.084, 12.838, 9.175], [3.238, 14.101, 7.434], [0.855, 10.908, 4.589], [11.495, 8.121, 12.261], [1.058, 7.416, 11.684], [3.697, 1.124, 5.862], [13.136, 1.619, 5.325], [10.984, 13.49, 10.726], [8.76, 12.225, 13.777], [2.509, 9.464, 9.524], [9.429, 5.537, 13.422], [11.902, 4.15, 7.891], [2.002, 2.943, 1.519], [5.383, 12.394, 0.214], [3.549, 13.16, 13.858], [9.091, 0.635, 1.657], [12.031, 5.049, 3.175], [9.717, 6.119, 9.681], [0.131, 2.523, 2.29], [2.813, 3.644, 11.52], [5.93, 10.471, 3.958]], "Se": [[8.959, 11.327, 6.19], [0.246, 3.398, 5.445], [8.118, 1.44, 7.815], [8.464, 4.727, 6.095], [0.01, 5.667, 0.106], [2.909, 3.768, 9.289], [0.568, 11.673, 0.502], [11.87, 10.048, 2.05], [13.549, 10.711, 11.122], [6.886, 4.188, 4.475], [8.401, 2.649, 1.08], [12.911, 4.757, 11.447], [5.382, 11.062, 11.406], [1.174, 8.933, 5.513], [9.634, 2.696, 11.11], [7.639, 13.628, 8.95], [3.275, 3.216, 3.233], [6.41, 0.952, 11.954], [11.513, 1.475, 10.432], [10.981, 6.702, 2.132], [6.063, 2.63, 1.619], [5.688, 7.009, 0.073], [3.018, 13.48, 2.989]]}}, "run_times": ["melt and quench on a learned NEP in LAMMPS, and an anneal on PET-MAD-S 1.6, 6 runs (100 atoms): 1,161 to 1,206 s each on 4 vCPUs (AMD EPYC).", "r²SCAN+rVV10 relaxation in VASP, 6 runs (100 atoms): 312 to 2,002 s each on 16 vCPUs (AMD EPYC, Intel Xeon).", "r²SCAN response to a field in VASP, 4 runs (100 atoms): 1,005 to 2,831 s each on 16 vCPUs (AMD EPYC, Intel Xeon).", "r²SCAN+rVV10 force constants in VASP, 4 runs (100 atoms): 421 to 853 s each on 16 vCPUs (AMD EPYC, Intel Xeon).", "r²SCAN+rVV10 elastic constants in VASP, 6 runs (100 atoms): 709 to 1,037 s each on 16 vCPUs (AMD EPYC, Intel Xeon).", "HSE06 levels in VASP, 4 runs (100 atoms): 95 to 291 s each on 16 vCPUs (AMD EPYC).", "r²SCAN optical spectrum in VASP, 4 runs (100 atoms): 483 to 929 s each on 16 vCPUs (AMD EPYC, Intel Xeon)."]}